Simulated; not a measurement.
{"formula": "Zr6Fe2Pt", "space_group": "Immm", "property": "magnetic ground state among collinear orders", "method": {"name": "r²SCAN", "program": "dft", "known_error": "On metals of V to Ni other than oxides and halides in our tests, it told rightly whether a magnet has a net moment or is an antiferromagnet in 82 of 96, made strong magnets' net moments 14% too large on average, and gave moments to 13 of 22 that have no magnetic order. Its competing phases and elements may have used any of our builds. Put on one zero, their energies agreed within 0.13 meV per atom in nine of ten, but about one magnetic run in fifty ended in another state."}, "notes": ["The moments are spins alone, and a site's is that within a sphere whose radius is about 0.4 of its atom's shortest bond.", "A label such as Zr1 counts that element's sites, in the structure's order.", "The values with spin–orbit coupling rest on a further run, with no atom moved and the spins started along c. All the others leave it out.", "Moments that are too large can reverse the polarisation's sign, as they do in iron.", "r²SCAN puts the magnetic metals Cr, Fe and Co too low in energy beside many of their compounds, so one that has been made can seem unstable, most of all where that element is among its competing phases.", "In our tests r²SCAN made most magnetic metals' net moments too large, a few by over half. A weak moment can be several times too large, and even a large one may not be real."], "caution": "Some of these results are doubtful; see the notes after them.", "structure": {"cell": {"a": 8.699, "b": 8.736, "c": 9.174}, "sites": [["Zr", "8l", 0, 0.3052, 0.2456], ["Zr", "8m", 0.1916, 0, 0.1728], ["Zr", "8n", 0.2763, 0.312, 0], ["Fe", "4g", 0, 0.1612, 0], ["Fe", "4i", 0, 0, 0.3853], ["Pt", "2b", 0, 0.5, 0.5], ["Pt", "2d", 0.5, 0, 0.5]], "relaxed_in": "r²SCAN", "starting_structure": "a calculated one from the Alexandria database"}, "values": {"magnetic_order": "ferrimagnetic", "kind_of_order_is_decided_in_this_method": false, "net_moment_μB_per_formula_unit": 0.25, "magnetisation_T": 0.017, "site_moments_μB": {"Zr1": -0.12, "Zr2": -0.11, "Zr3": -0.15, "Fe1": 0.44, "Fe2": 1.36, "Pt2": -0.05}, "spin_polarisation_at_fermi_level_percent": -13, "with_spin_orbit": {"sizes_of_spin_moments_μB": {"Fe": {"from": 0.41, "to": 1.34}}, "net_spin_moment_μB_per_formula_unit": 0.31}, "without_it_on_the_same_k_points": {"sizes_of_spin_moments_μB": {"Fe": {"from": 0.43, "to": 1.35}}, "net_spin_moment_μB_per_formula_unit": 0.3}, "list_of_orders": [{"order": "parallel spins on Fe2", "energy_meV_per_magnetic_atom": 0}, {"order": "spins opposed in none of the Fe2–Fe2 pairs at 2.10 Å, none of the Fe1–Fe1 pairs at 2.82 Å and half of the Fe1–Fe2 pairs at 5.37 Å", "energy_meV_per_magnetic_atom": 2.8}, {"order": "spins opposed in none of the Fe2–Fe2 pairs at 2.10 Å, none of the Fe1–Fe1 pairs at 2.82 Å and all of the Fe1–Fe2 pairs at 5.37 Å", "energy_meV_per_magnetic_atom": 7.2}, {"order": "spins opposed in all of the Fe2–Fe2 pairs at 2.10 Å, all of the Fe1–Fe1 pairs at 2.82 Å and half of the Fe1–Fe2 pairs at 5.37 Å", "energy_meV_per_magnetic_atom": 39}]}, "ground_state": {"method": "r²SCAN", "program": "dft", "energy_above_hull_meV_per_atom": 113}, "notes_on_the_results": {"notes": ["By their coarse meshes of k-points, the list's energies can be several meV off.", "The polarisation is averaged over about 0.1 eV, and is negative since it favours the minority spin.", "The magnetic order is undecided, since the lowest states are too close to rank with confidence. The values are for one of them. The sites' moments are largely cancelled by an opposed spin that is spread over the other atoms and between them.", "This is the lowest state found from 25 collinear starts. The list's distances and energies, per magnetic atom, are from rougher runs with fewer k-points, on the structure relaxed from parallel spins. With the full k-points, and relaxed only where that promised a gain, the best other state whose large spins aren't parallel lies 3.2 meV per magnetic atom higher. The list leaves out further states, from +9.2 up. The atoms that count as magnetic here are half of the Fe."]}}